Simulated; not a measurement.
{"formula": "BaTl2", "space_group": "P6_3/mmc", "property": "electric field gradients and quadrupole couplings", "method": {"name": "r²SCAN", "program": "dft", "known_error": "In our tests on 74 crystals, 83 quadrupole couplings of various elements lay typically 10% from the measured ones, and within 25% four times in five, though small ones can be far off."}, "notes": ["The gradients are for atoms at rest. Vzz is the tensor's principal value of largest size. A coupling is the size of eQVzz/h, for the isotope's tabulated quadrupole moment Q (Stone, IAEA, INDC(NDS)-0833, 2021).", "Spin–orbit coupling is left out, which can move the gradients at and beside Tl. In our tests it moved some heavy elements' by next to nothing, and Bi's in Bi₂Se₃ by over half.", "We haven't compared a gradient at Tl with measurement, so the known error doesn't cover it."], "caution": "Some of these results are doubtful; see the notes after them.", "structure": {"cell": {"a": 5.288, "c": 8.579}, "sites": [["Ba", "2b", 0, 0, 0.25], ["Tl", "4f", "1/3", "2/3", 0.0463]], "relaxed_in": "r²SCAN", "starting_structure": "a calculated one from the Materials Project"}, "values": {"sites": {"Ba": {"Vzz_1e21_V_per_m2": 2.63, "asymmetry": 0.0, "Vzz_axis": "along c", "isotope": "137Ba", "quadrupole_coupling_size_MHz": 15.0, "highest_NQR_line_MHz": 7.5}, "Tl": {"Vzz_1e21_V_per_m2": 8.84, "asymmetry": 0.0}}}, "ground_state": {"method": "r²SCAN", "program": "dft", "energy_above_hull_meV_per_atom": 0, "magnetic_order": "none"}, "notes_on_the_results": {"notes": ["At Tl, a coarser mesh of k-points may change the gradient by up to a quarter, or by 0.04 × 10²¹ V/m² where it is small.", "The remaining notes are on the crystal's structure and ground state.", "Spin–orbit coupling takes the ground state's density of states at the Fermi level from 0.12 to 0.09 per eV per atom."]}, "run_times": {"this_property": ["r²SCAN single point with electric field gradients (6 atoms, 2,560 k-points): 9 s on 16 vCPUs (AMD EPYC).", "r²SCAN single point with electric field gradients (6 atoms, 1,152 k-points): 10 s on 4 vCPUs (AMD EPYC).", "Together these used 3.1 vCPU-minutes."]}}